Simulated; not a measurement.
{"material": "amorphous SiO₂/largely crystalline HfO₂ with an oxide layer of 75% Pa and 25% Eu", "family": "dipole layers between amorphous silica and largely crystalline hafnia", "design": {"dopant": "Pa", "codopant": "Eu", "share": 25}, "added_cations_1e14_per_cm2": {"Eu": 1.81, "Pa": 5.44}, "method": "Learned potentials made this structure. NEP89 quenched the two films, and PET-MAD relaxed them, and then, with every mass set to 25 u, melted the middle of the stack at 5000 K, held it at 3200 K for 4.5 ps, cooled it to 1400 K in 9 ps and then to 100 K, and relaxed it. r²SCAN in VASP at 420 eV (PAW, Γ point, dipole correction) then relaxed it for up to 12 steps, towards 0.12 eV/Å. Atoms tagged 0 stayed where the potentials put them, and those tagged 2 moved as one body. A threshold shift is the vacuum step of a blank, which is the same stack with a layer of HfO₂, less this stack's. The learned potential is poor for open 4f shells, so it melted Y in place of Eu, and only the DFT relaxation tells the two apart. There Eu is trivalent, with its 4f electrons held in the core, so their levels are left out of the gap. Our DFT code has no PAW file of Eu, Gd or Yb with 4f in the core, so VASP calculated these cells. The undoped ones are our DFT code's.", "check_against_measurements": "This method missed its check: for six elements, differences between mean shifts were 0.32 V off, where 0.25 was allowed and predicting no change gives 0.44. That supports a large change's direction, and not its size. The other quantities are unchecked. No measured shift was compared for Eu. No measured shift was compared for Pa.", "limits": "There is no silicon channel, gate metal or fixed charge, and the layer was put at the interface by hand. The potentials have no explicit long-range electrostatics. PET-MAD's energies favour large dipoles more than r²SCAN's do, so it probably exaggerates differences between layers. The slab's free faces can set its gap. The melt's height is fixed by an assumed volume for each oxide, which the added thickness mostly repeats.", "note": "This is one small glass. Its step scatters from glass to glass by 0.6 to 1.2 V, depending on the layer, so only the mean of many is a prediction. A state's shares are of its weight inside VASP's PAW spheres, and another division would give other shares.", "zero_of_the_shifts": "The blank only adds HfO₂ to HfO₂, which should shift nothing, yet its vacuum step lies 0.26 ± 0.05 V from that of the stack with no layer, for an unknown cause. So the zero of these shifts is unsure by about that much, and those from the blank were mostly more negative than the measured ones.", "threshold_shift_of_all_cells_V": {"mean": -0.34, "standard_error": 0.055, "cells": 128, "mean_from_the_stack_with_no_layer": -0.075}, "r2SCAN": {"vacuum_step_hafnia_less_silica_eV": -2.242, "slab_gap_eV": 2.922, "highest_filled_state_shares": {"O": 0.8, "Si": 0.0, "Hf": 0.01, "Pa": 0.17, "Eu": 0.01}, "lowest_empty_state_shares": {"O": 0.04, "Si": 0.0, "Hf": 0.02, "Pa": 0.94, "Eu": 0.0}, "threshold_shift_V": 0.952, "largest_force_left_eV_per_angstrom": 0.788, "dopants": {"Eu": {"effective_coordination_number": 5.41, "oxygen_bond_angstrom": 2.301, "share_of_its_oxygens_on_Si": 0.18, "share_of_its_oxygens_on_Hf": 0.73}, "Pa": {"effective_coordination_number": 5.8, "oxygen_bond_angstrom": 2.211, "share_of_its_oxygens_on_Si": 0.17, "share_of_its_oxygens_on_Hf": 0.66}}, "Si_O_Si_bridges": 44, "oxygens_on_one_Si": 8, "O_O_bonds": 0}, "structure_from_the_learned_potentials": {"cell_angstrom": [10.5, 10.5, 30.0], "elements": "O Si O Si O O O Si Si Si Si O O O O O O O Si O O O O O O O O Si Si O O O Si Si Si Si O O O O O Si O Si Si O O Si O O O Si Si Si O O Si O O O O O O O O O O Si Si O O Si O O O Hf Hf O O O O Hf Hf O O Hf O O O Hf Hf O Hf O O O O O O Hf Hf Hf O Hf Hf O O O O O O O O O Hf Hf Hf O O O O Hf Hf O O O Hf O O Hf O Hf Hf O Hf O O O O Hf O O O O O O O O Pa O O O O O Eu Pa O O Eu O O O Pa Pa O O Pa O Pa O", "tags": "00011100100010000111001100100010110000110000111000011111110011111011111012211122112222122111112111222211121111111112222122222211112121212212222211111111111111111111111111", "positions_angstrom": [[5.39, 8.342, 6.014], [2.246, 3.444, 6.098], [2.34, 6.485, 8.082], [3.693, 8.99, 11.008], [9.22, 5.283, 10.846], [3.053, 6.823, 14.413], [1.194, 2.421, 5.381], [0.856, 8.887, 6.597], [8.944, 4.162, 9.716], [4.861, 2.137, 6.713], [2.404, 6.354, 6.453], [0.125, 1.775, 7.706], [9.705, 9.252, 10.587], [1.341, 10.381, 6.159], [5.27, 7.155, 8.33], [6.27, 3.005, 6.725], [5.158, 4.375, 8.573], [1.486, 4.756, 11.403], [2.187, 1.008, 11.101], [8.099, 9.412, 19.196], [3.773, 2.955, 5.806], [7.704, 4.504, 8.609], [6.89, 1.083, 16.358], [6.635, 4.157, 12.519], [3.962, 6.274, 6.085], [1.108, 8.76, 8.194], [2.644, 8.126, 10.143], [6.443, 4.4, 7.578], [5.823, 9.786, 6.628], [7.312, 9.922, 6.039], [7.408, 10.424, 10.667], [1.628, 7.661, 5.858], [5.298, 4.274, 13.52], [6.913, 2.897, 11.476], [0.986, 2.712, 8.686], [5.941, 8.342, 9.186], [6.418, 5.698, 6.586], [5.719, 9.681, 8.257], [3.504, 0.101, 10.774], [1.208, 10.432, 11.758], [4.353, 1.982, 8.264], [0.433, 1.247, 6.202], [5.031, 0.62, 6.155], [8.786, 10.09, 6.592], [10.24, 9.868, 12.034], [5.183, 8.533, 10.574], [5.686, 5.534, 14.484], [1.553, 7.498, 9.096], [9.752, 8.802, 6.329], [9.444, 0.815, 5.74], [1.853, 4.984, 5.763], [2.716, 3.788, 11.813], [0.222, 5.777, 11.274], [3.514, 8.386, 14.147], [0.15, 6.362, 12.769], [9.575, 3.518, 13.949], [7.604, 0.246, 12.279], [3.309, 3.593, 10.255], [0.121, 3.906, 9.333], [8.699, 10.322, 8.207], [7.554, 8.204, 9.357], [5.699, 2.65, 10.466], [7.068, 9.737, 13.384], [0.486, 6.779, 10.017], [1.533, 1.665, 9.781], [2.088, 3.343, 7.697], [2.438, 2.206, 12.176], [8.396, 9.586, 9.668], [4.577, 3.13, 9.414], [8.281, 2.962, 10.599], [4.89, 8.41, 15.024], [5.295, 6.881, 6.728], [3.407, 2.778, 18.724], [7.698, 0.572, 24.615], [7.369, 9.322, 22.802], [4.75, 5.691, 20.538], [9.776, 9.066, 20.325], [0.749, 7.53, 20.936], [10.138, 0.577, 24.564], [4.841, 9.329, 22.606], [0.712, 5.656, 18.824], [1.259, 5.946, 14.328], [1.007, 4.072, 23.091], [2.446, 4.071, 24.617], [4.888, 7.577, 24.564], [8.843, 5.823, 24.191], [1.902, 4.1, 13.845], [7.697, 4.072, 24.619], [2.12, 2.322, 22.803], [10.013, 2.408, 20.394], [7.216, 7.556, 19.118], [10.349, 8.95, 13.353], [7.282, 4.025, 19.098], [10.424, 8.156, 18.632], [2.447, 0.572, 24.617], [3.554, 3.996, 20.908], [5.95, 0.634, 20.984], [0.128, 0.456, 20.651], [7.37, 2.324, 22.804], [3.592, 5.822, 24.192], [3.593, 9.321, 24.19], [6.257, 4.074, 23.092], [6.5, 7.85, 17.231], [2.117, 4.199, 19.452], [9.885, 5.886, 20.45], [2.119, 9.322, 22.802], [5.933, 5.715, 18.93], [5.76, 7.713, 20.688], [3.252, 7.099, 17.271], [0.785, 4.129, 21.001], [3.419, 0.726, 20.373], [6.104, 4.08, 20.924], [0.878, 2.604, 18.963], [6.897, 3.944, 16.995], [4.686, 2.316, 20.445], [1.006, 0.573, 23.091], [8.843, 2.323, 24.192], [10.138, 4.078, 24.561], [10.092, 2.33, 22.607], [8.794, 4.131, 20.527], [7.698, 7.572, 24.616], [1.007, 7.573, 23.089], [8.843, 9.322, 24.191], [2.447, 7.571, 24.615], [10.091, 9.332, 22.605], [10.091, 5.831, 22.605], [4.65, 9.618, 20.616], [2.617, 2.028, 16.301], [1.983, 9.344, 17.573], [1.936, 7.629, 18.804], [2.12, 5.821, 22.802], [8.702, 0.996, 17.324], [6.257, 7.573, 23.091], [8.469, 5.665, 15.553], [6.256, 0.572, 23.09], [3.116, 8.667, 19.941], [7.37, 5.822, 22.805], [10.138, 7.578, 24.561], [3.095, 6.027, 19.561], [3.592, 2.322, 24.193], [4.842, 2.328, 22.608], [4.887, 4.077, 24.563], [4.888, 0.574, 24.563], [4.841, 5.831, 22.607], [9.196, 0.54, 12.408], [8.538, 2.087, 19.051], [8.458, 5.921, 18.739], [5.401, 3.031, 14.587], [2.254, 0.78, 18.166], [4.031, 4.416, 12.564], [8.585, 7.43, 20.796], [0.518, 0.963, 14.416], [3.637, 8.635, 12.574], [9.243, 2.652, 16.366], [9.884, 6.268, 17.061], [7.91, 3.82, 15.045], [4.15, 4.474, 16.695], [8.863, 9.725, 16.155], [6.753, 9.539, 15.47], [0.53, 7.425, 15.657], [6.936, 1.697, 12.548], [2.478, 9.443, 14.766], [0.824, 2.797, 15.196], [0.443, 9.553, 15.365], [0.249, 0.719, 17.166], [5.905, 2.55, 18.866], [4.904, 2.493, 16.805], [0.717, 4.815, 16.017], [4.846, 6.439, 16.304], [4.355, 0.556, 17.607]]}, "structure_after_r2SCAN": {"cell_angstrom": [10.5, 10.5, 30.0], "elements": "O Si O Si O O O Si Si Si Si O O O O O O O Si O O O O O O O O Si Si O O O Si Si Si Si O O O O O Si O Si Si O O Si O O O Si Si Si O O Si O O O O O O O O O O Si Si O O Si O O O Hf Hf O O O O Hf Hf O O Hf O O O Hf Hf O Hf O O O O O O Hf Hf Hf O Hf Hf O O O O O O O O O Hf Hf Hf O O O O Hf Hf O O O Hf O O Hf O Hf Hf O Hf O O O O Hf O O O O O O O O Pa O O O O O Eu Pa O O Eu O O O Pa Pa O O Pa O Pa O", "tags": "00011100100010000111001100100010110000110000111000011111110011111011111012211122112222122111112111222211121111111112222122222211112121212212222211111111111111111111111111", "positions_angstrom": [[5.39, 8.342, 6.014], [2.246, 3.444, 6.098], [2.34, 6.485, 8.082], [3.684, 8.997, 10.973], [9.18, 5.33, 10.855], [2.734, 7.075, 14.492], [1.194, 2.421, 5.381], [0.856, 8.887, 6.597], [8.922, 4.189, 9.737], [4.861, 2.137, 6.713], [2.404, 6.354, 6.453], [0.125, 1.775, 7.706], [9.644, 9.237, 10.627], [1.341, 10.381, 6.159], [5.27, 7.155, 8.33], [6.27, 3.005, 6.725], [5.158, 4.375, 8.573], [1.271, 4.66, 11.598], [2.173, 1.018, 11.113], [7.762, 10.309, 18.856], [3.773, 2.955, 5.806], [7.704, 4.504, 8.609], [6.342, 1.347, 16.46], [6.38, 4.233, 12.54], [3.962, 6.274, 6.085], [1.108, 8.76, 8.194], [2.646, 8.146, 10.103], [6.443, 4.4, 7.578], [5.823, 9.786, 6.628], [7.312, 9.922, 6.039], [7.381, 10.545, 10.519], [1.628, 7.661, 5.858], [5.017, 4.402, 13.517], [6.763, 2.985, 11.5], [0.986, 2.712, 8.686], [5.941, 8.342, 9.186], [6.418, 5.698, 6.586], [5.719, 9.681, 8.257], [3.48, 0.111, 10.778], [1.146, 10.487, 11.755], [4.353, 1.982, 8.264], [0.433, 1.247, 6.202], [5.031, 0.62, 6.155], [8.786, 10.09, 6.592], [10.173, 9.932, 12.03], [5.184, 8.553, 10.571], [5.459, 5.712, 14.374], [1.553, 7.498, 9.096], [9.752, 8.802, 6.329], [9.444, 0.815, 5.74], [1.853, 4.984, 5.763], [2.626, 3.821, 11.643], [0.166, 5.825, 11.314], [3.307, 8.553, 14.076], [0.131, 6.63, 12.712], [9.366, 4.055, 13.799], [7.552, 0.339, 12.121], [3.202, 3.759, 10.119], [0.121, 3.906, 9.333], [8.699, 10.322, 8.207], [7.551, 8.204, 9.371], [5.509, 2.704, 10.546], [7.032, 9.751, 13.132], [0.523, 6.722, 10.01], [1.554, 1.679, 9.779], [2.088, 3.343, 7.697], [2.466, 2.271, 12.119], [8.38, 9.596, 9.646], [4.504, 3.163, 9.379], [8.143, 3.066, 10.644], [4.739, 8.581, 14.888], [5.295, 6.881, 6.728], [2.876, 3.385, 18.602], [7.227, 1.442, 24.301], [6.899, 10.192, 22.488], [4.289, 6.529, 20.25], [9.448, 9.888, 20.08], [0.23, 8.359, 20.712], [9.668, 1.446, 24.25], [4.37, 10.198, 22.292], [0.284, 6.555, 18.512], [0.839, 6.393, 14.518], [0.536, 4.942, 22.777], [1.976, 4.94, 24.303], [4.417, 8.446, 24.25], [8.372, 6.692, 23.877], [1.576, 4.566, 14.584], [7.227, 4.942, 24.305], [1.649, 3.192, 22.489], [9.566, 3.266, 20.048], [6.775, 8.441, 18.98], [10.248, 9.167, 13.466], [6.901, 4.842, 18.846], [10.13, 9.143, 18.383], [1.977, 1.441, 24.303], [3.129, 4.853, 20.565], [5.458, 1.473, 20.697], [-0.19, 1.317, 20.274], [6.899, 3.193, 22.49], [3.121, 6.691, 23.878], [3.122, 10.19, 23.877], [5.786, 4.943, 22.778], [6.575, 8.346, 16.98], [1.684, 5.038, 19.164], [9.498, 6.727, 20.166], [1.649, 10.192, 22.488], [5.503, 6.55, 18.652], [5.215, 8.575, 20.362], [3.298, 7.761, 17.139], [0.364, 4.996, 20.679], [2.826, 1.586, 20.491], [5.655, 4.913, 20.626], [0.382, 3.525, 18.587], [6.826, 5.085, 16.777], [4.228, 3.103, 20.183], [0.536, 1.442, 22.777], [8.373, 3.192, 23.878], [9.668, 4.947, 24.247], [9.622, 3.199, 22.293], [8.391, 4.933, 20.246], [7.227, 8.442, 24.302], [0.537, 8.442, 22.775], [8.372, 10.192, 23.877], [1.976, 8.44, 24.301], [9.621, 10.201, 22.291], [9.62, 6.7, 22.292], [4.07, 10.534, 20.185], [2.414, 2.259, 16.394], [1.742, 10.121, 17.107], [1.59, 8.351, 18.232], [1.649, 6.69, 22.488], [8.201, 1.391, 17.241], [5.786, 8.442, 22.777], [8.064, 6.796, 14.869], [5.786, 1.441, 22.776], [2.332, 9.732, 19.53], [6.899, 6.691, 22.491], [9.668, 8.447, 24.248], [2.592, 6.932, 19.376], [3.122, 3.191, 23.879], [4.371, 3.197, 22.294], [4.417, 4.946, 24.25], [4.418, 1.443, 24.249], [4.37, 6.7, 22.293], [9.142, 0.654, 12.286], [8.11, 2.859, 18.755], [8.024, 6.787, 18.66], [5.048, 3.208, 14.624], [1.72, 1.339, 18.335], [3.718, 4.525, 12.609], [8.149, 8.355, 20.521], [0.396, 1.548, 14.415], [3.546, 8.594, 12.508], [8.57, 2.991, 15.99], [9.025, 7.434, 16.779], [7.794, 4.785, 14.827], [3.915, 4.903, 16.652], [8.673, 10.172, 16.044], [6.56, 9.897, 15.201], [0.555, 7.975, 15.983], [6.848, 1.745, 12.513], [2.357, 9.768, 14.514], [0.236, 3.281, 15.489], [0.398, 10.132, 15.297], [-0.155, 1.447, 17.09], [5.467, 3.432, 18.53], [4.46, 2.813, 16.706], [-0.51, 5.412, 15.931], [4.809, 6.755, 16.272], [4.018, 1.032, 18.272]]}, "run_times": ["melt and quench of 2 cells with the learned potential PET-MAD, 64 runs (170 atoms): 2,748 to 5,863 s each on 4 vCPUs (AMD EPYC, Intel Xeon).", "r²SCAN relaxation in VASP, 128 runs (170 atoms): 1,240 to 6,112 s each on 16 vCPUs (AMD EPYC, Intel Xeon).", "HSE06 single point in VASP, 4 runs (170 atoms): 1,778 to 3,280 s each on 16 vCPUs (AMD EPYC)."]}